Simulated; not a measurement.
{"material": "amorphous Al₇₄Si₁₈Ba₈ oxynitride with 34% N", "nominal_atomic_percent": {"Al": 31.83, "Ba": 3.44, "N": 19.38, "O": 37.61, "Si": 7.74}, "how_its_cells_were_made": "The learned potential PET-MAD-S 1.6 cooled 6 melts of about 98 atoms (starting temperature 3400 to 4200 K) at 76 to 93 K/ps, with its pressure corrected to DFT's, to 45% of their starting temperature, and then to 300 K in a few ps. VASP, in r²SCAN+rVV10 without spin, then relaxed each glass's atoms and volume at 0 K. Springs kept the hot anions from pairing. So fast a quench leaves more disorder than a real glass has, and the composition may really crystallise or unmix.", "cell": "Number 6 of 6. One cell's values scatter about the glass's.", "atoms_in_the_cell": {"Al": 31, "Ba": 3, "N": 19, "O": 37, "Si": 8}, "structure": {"method": "A learned potential's quench, last relaxed in r²SCAN+rVV10 by our DFT code.", "cubic_cell_side_angstrom": 10.633, "positions_angstrom": {"Al": [[8.26, 0.36, 3.75], [7.4, 6.62, 7.26], [9.87, 2.48, 0.27], [10.17, 9.81, 1.8], [3.18, 5.39, 8.19], [2.29, 0.82, 7.55], [3.91, 5.84, 0.28], [8.34, 4.06, 6.0], [7.42, 9.86, 6.34], [7.03, 2.58, 9.79], [4.97, 2.56, 1.13], [2.16, 9.5, 3.94], [8.43, 8.31, 9.03], [1.41, 0.68, 10.32], [1.65, 7.15, 5.98], [1.13, 4.23, 9.87], [2.08, 2.51, 1.88], [2.23, 8.45, 0.97], [3.5, 7.44, 3.15], [8.55, 0.25, 8.99], [6.16, 5.69, 9.92], [9.95, 6.82, 2.11], [8.81, 5.44, 10.06], [9.7, 3.01, 3.47], [0.47, 0.95, 4.42], [9.99, 8.73, 4.72], [1.78, 5.43, 1.84], [7.03, 10.43, 0.83], [10.47, 4.89, 7.15], [10.08, 5.75, 4.4], [9.62, 1.59, 6.4]], "Ba": [[4.86, 8.93, 9.11], [6.97, 5.98, 3.04], [4.7, 2.71, 4.45]], "N": [[3.69, 1.49, 1.93], [0.27, 8.19, 1.18], [1.17, 2.51, 0.2], [8.74, 5.51, 7.07], [5.88, 0.34, 6.03], [9.4, 1.53, 4.57], [9.42, 7.33, 3.78], [7.58, 9.66, 9.92], [3.21, 6.64, 6.78], [8.15, 0.75, 7.22], [6.59, 1.64, 0.71], [0.7, 0.72, 6.43], [5.92, 1.98, 8.41], [0.47, 8.56, 6.31], [0.4, 9.96, 3.57], [3.21, 9.21, 2.49], [8.91, 2.72, 1.85], [8.89, 4.4, 4.31], [2.97, 6.79, 1.55]], "O": [[8.4, 10.15, 2.13], [9.94, 4.08, 9.91], [6.01, 3.49, 2.33], [2.81, 4.07, 2.12], [7.37, 6.76, 9.16], [8.7, 1.84, 9.68], [2.81, 4.86, 9.96], [7.57, 8.41, 7.33], [5.96, 6.27, 6.37], [4.89, 8.59, 5.75], [2.22, 7.77, 4.37], [0.96, 2.31, 3.33], [3.55, 10.28, 7.27], [10.54, 0.31, 0.52], [9.82, 3.24, 6.79], [3.06, 1.88, 8.66], [0.4, 5.51, 2.86], [0.61, 5.72, 5.73], [6.89, 1.38, 3.36], [1.91, 7.88, 9.85], [9.81, 7.09, 9.4], [9.7, 9.63, 8.39], [5.55, 5.9, 0.89], [1.26, 4.84, 8.16], [1.32, 10.48, 8.68], [4.62, 6.28, 9.23], [6.92, 2.97, 6.07], [2.75, 10.2, 0.28], [0.75, 5.75, 0.34], [4.58, 6.56, 4.22], [8.38, 9.64, 4.91], [4.78, 3.33, 10.22], [7.31, 4.35, 9.87], [4.13, 3.98, 7.63], [3.29, 0.0, 4.8], [8.71, 6.16, 1.05], [5.32, 9.91, 1.06]], "Si": [[3.87, 10.47, 1.56], [6.66, 1.61, 6.95], [4.58, 6.94, 5.85], [0.37, 9.82, 7.4], [4.41, 10.13, 5.9], [4.43, 2.8, 8.69], [0.5, 7.27, 10.35], [7.28, 2.38, 2.09]]}}, "density": {"method": "The volume that VASP's r²SCAN+rVV10 gave after the learned potential's quench.", "known_error": "It was 4% from the measured density (root mean square) in 45 oxide glasses and dense films.", "g_per_cm3": 3.22}, "thermal_conductivity": {"method": "Calculated by the harmonic theory of Allen and Feldman, in r²SCAN+rVV10 without spin, by our plane-wave PAW DFT code. That relaxed the cell's atoms again at its volume, to 0.003 eV/Å, and found its force constants by perturbation theory, at 500 eV and Γ. They were interpolated to 4×4×4 wavevectors, with the long-ranged forces of the Born charges. A mode's diffusivity sums its couplings to the others by the heat flux, and we gave that sum's delta function a Gaussian's standard deviation of 1.6 meV, which is four spacings of the lower half of the modes. The modes have Bose–Einstein statistics, and the structure is frozen at every temperature. Anharmonicity, the long free paths of sound waves, any electrons' heat and a film's interfaces are left out.", "known_error": "It usually reads low, and it failed its check on films. For about 55 bulk oxide glasses at room temperature, it gave a median 0.8 of the measured value, and 0.65 to 1.1 for eight in ten. About a quarter of those were measured as diffusivities, which we multiplied by our own heat capacities. For 19 oxide and nitride films the median was 0.8 too, but that range was 0.5 to 1.6, and it predicted the changes between one laboratory's films no better than assuming none. In–Zn and In–Ga–Zn oxides read 0.45 to 0.75, and no oxide of Hf or Zr could be checked. Other temperatures are nearly unchecked, and the cold values can be much lower still, as Si₃N₄'s was at 100 K.", "at_300_k_w_per_m_k": 1.1, "along_x_y_and_z_at_300_k_w_per_m_k": [1.22, 1.08, 1.02], "by_temperature_w_per_m_k": {"100 K": 0.426, "150 K": 0.674, "200 K": 0.863, "250 K": 1.0, "300 K": 1.1, "400 K": 1.24, "500 K": 1.32, "600 K": 1.37}}, "dielectric_response": {"method": "Perturbation theory in r²SCAN+rVV10 by our DFT code, on a shifted 2×2×2 mesh, with the ions' part from the harmonic modes at Γ. One soft mode can dominate that part in a cell.", "known_error": "These weren't themselves checked against measurements. In 356 oxide cells both constants were a median 2% above those of a method in VASP, whose static constant erred by about 25% against measured oxides. That one was 1.6 to 1.8 times too high for five of nine films with much La or Zr, and only 0.4 to 0.6 of the four highest measured constants, those of Nb₂O₅, SrTa₂O₆, LaLuO₃ and a bismuth borate.", "electronic_dielectric_constant": 3.18, "static_dielectric_constant": 9.05, "mean_born_charges_e": {"Al": 2.63, "Ba": 2.71, "N": -2.21, "O": -1.94, "Si": 3.03}}, "run_times": ["r²SCAN+rVV10 relaxation, perturbation theory with a field and Allen–Feldman sums in our DFT code (98 atoms): 351 s on 16 vCPUs (AMD EPYC)."]}